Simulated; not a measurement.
{"formula": "Pd3In", "space_group": "I4/mmm", "property": "phonon-limited electrical resistivity", "method": {"name": "Harmonic phonons and their coupling to the electrons by linear response in r²SCAN, without spin–orbit coupling, and then the Boltzmann equation, whose result our own script scales to the converged plasma energy", "program": "dft", "known_error": "In our tests it gave 0.35 to 1.6 times the measured resistivities of 37 compounds, and typically 0.85 times."}, "notes": ["The mesh of phonons stands for a supercell 12 Å wide. The electrons' smearing of 0.4 eV, with which the phonons were calculated, can hide a weak charge-density wave. For the sums over the Fermi surface, the phonons and their coupling were interpolated onto a much denser mesh.", "The resistivity that is given without an axis is the inverse of the conductivity's mean over directions, the mean free path is a mean too, and the plasma energy a root mean square.", "In our tests on 20 superconductors, λ in r²SCAN was typically 1.5 times the value inferred from experiment."], "caution": "Some of these results are doubtful; see the notes after them.", "values": {"resistivity_300K_microohm_cm": 8.6, "resistivity_by_axis_300K_microohm_cm": {"a": 8.3, "c": 9.4}, "resistivity_rise_300K_percent_per_K": 0.35, "resistivity_77K_microohm_cm": 1.6, "resistivity_of_8nm_wire_along_best_of_three_axes_300K_microohm_cm": 45, "current_weighted_mean_free_path_300K_nm": 37, "drude_lifetime_300K_fs": 54, "electronic_thermal_conductivity_by_wiedemann_franz_300K_W_per_m_K": 85, "plasma_energy_eV": 3.2, "plasma_energy_by_axis_eV": {"a": 3.3, "c": 3.1}, "root_mean_square_fermi_speed_1e6_m_per_s": 0.64, "states_of_both_spins_at_fermi_level_per_eV_per_atom": 0.16, "electron_phonon_coupling_lambda": 0.08, "transport_electron_phonon_coupling": 0.08, "phonon_energy_below_which_half_of_the_transport_coupling_lies_meV": 13, "phonon_energy_below_which_half_of_the_resistivity_at_77K_lies_meV": 12}, "structure": {"cell": {"a": 4.081, "c": 15.344}, "sites": [["Pd", "4c", 0, 0.5, 0], ["Pd", "4d", 0, 0.5, 0.25], ["Pd", "4e", 0, 0, 0.1261], ["In", "4e", 0, 0, 0.375]], "relaxed_in": "r²SCAN", "starting_structure": "a calculated one from the Materials Project"}, "ground_state": {"method": "r²SCAN", "program": "dft", "energy_above_hull_meV_per_atom": 0, "magnetic_order": "none"}, "notes_on_the_results": {"notes": ["The density of states is averaged over much less than 0.1 eV, and a mean over that range differs from it.", "In μΩ cm, the resistivity is 1207 times the transport coupling, λ_tr, over the square of the plasma energy in eV, times 0.97 for how fully 300 K excites the phonons, and times 0.97 for the rest: the current favours the states that scatter least, and the bands change within kT of the Fermi level. The rise with temperature and the value at 77 K are by Ziman's formula, which at 77 K lay 10 to 80% above the full Boltzmann equation in our tests.", "The wire is a square one along a, the best of three directions at right angles, whose walls scatter every electron diffusely. Wires in other directions may differ: in our two tests on cubic metals, they gave up to 7% more in NiAl, and about twice as much in ReO₃.", "The mean free path isn't scaled to the converged plasma energy, and its convergence with the mesh for the Fermi surface wasn't checked. With an eighth of the points on the mesh for the Fermi surface, the resistivity comes out within 1%, and the wire's differs by under 1%. The full mesh's density of states is within 3% of the converged one. The phonons' own mesh wasn't refined. The phonons were calculated directly at none of the wavevectors that would double the primitive cell, so an instability there could be missed."]}, "run_times": {"this_property": ["r²SCAN single point, 2 runs (8 atoms): 6 s (64 k-points) and 19 s (800 k-points) on 4 vCPUs (AMD EPYC).", "r²SCAN relaxation (8 atoms, 400 k-points, 2 steps): 10 s on 4 vCPUs (AMD EPYC).", "r²SCAN DFPT electron–phonon coupling with its ground state, Boltzmann resistivity and Eliashberg equations (8 atoms, 243 k-points, 9-point q-mesh, 4,608-point fine k- and q-mesh): 21 min on 60 vCPUs (Intel Xeon).", "Together these used 21 vCPU-hours."]}}